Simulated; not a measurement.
{"molecule": "RuFCl3", "what": "The cross section and rate for the ionisation of trichlorofluororuthenium by electrons, with its polarisability, in the gas", "formula": "Cl3FRu", "about": "Each species is calculated as one molecule in vacuum, in its lowest form found. Molecules are chosen to fill series, and some have never been made.", "series": ["The ions of MFCl3, in the gas", "The ions of RuCl3X, in the gas", "The ions of RuF₄₋ₙClₙ, in the gas", "The ions of RuFClₙ, in the gas"], "method": {"structure": "The lowest form found of the neutral, a singlet, from starts that the learned potential OrbMol-v2 proposed. It was relaxed in ωB97X-D3(BJ), in PySCF.", "cross_section": "The binary-encounter-Bethe (BEB) model of Kim and Rudd (Phys. Rev. A 50, 3954), a formula with no fitted constant, on the binding and kinetic energies of Hartree–Fock orbitals from PySCF 2.15.1. Those are in def2-TZVP. The level with the largest share (78%) of the orbital that ωB97X-D3(BJ)'s ion lacks is moved to ωB97M-V's vertical ionisation energy, as is any that lies above that, and the others keep Hartree–Fock's energies, which are often too deep. The rates depend strongly on those levels, so they're rougher than the peak. It's the total over all the ions that a collision gives, but leaves out excitation followed by autoionisation. Orbitals of like energies are listed together. Atoms beyond Ne have that basis uncontracted, and SBKJC core potentials, after Huo and Kim (Chem. Phys. Lett. 319, 576). Ionisation from those cores is left out.", "on_G₀W₀'s_levels": "The same sum, on ωB97X-D3(BJ)'s orbitals in that basis, with their binding energies from PySCF's G₀W₀ (density-fitted, by analytic continuation), and with no level moved. Each estimates a band of the photoelectron spectrum, without spin–orbit coupling, though beyond about 20 eV a real band often breaks up into satellites. Levels that DFT puts deeper than 40 eV only keep DFT's energies, and are marked so. A level's make-up is Löwdin's, in the free atoms' orbitals.", "dipole_and_polarisability": "ωB97M-V without its VV10 term, in PySCF, with all electrons in x2c-TZVPPall and diffuse functions. The polarisability is the electronic part alone, from the dipole in small static fields."}, "checks_against_measurements": ["On 1 measured peak cross section of a transition metal's compound, BEB on Hartree–Fock's levels is off by 0.30 Å² (2.0%), but that is too few to judge. BEB on G₀W₀'s levels is off by 9.7%.", "The rates, and the cross sections away from the peak, aren't checked.", "On 23 measured first photoelectron bands of transition metals' compounds (mostly closed shells), G₀W₀ is off by a mean of 0.25 eV (2.6%) and at most 0.7 eV, which passes the limit of 5% that was set beforehand. Their deeper levels aren't checked.", "On 16 measured polarisabilities (of hydrides, halides, three metallocenes and OsO4), ωB97M-V is off by a mean of 0.31 Å³ (3.6%), which passes the limit of 6% that was set beforehand, as do its trends. It had no case like this one, so this counts as unchecked."], "doubts": ["Some of these results are doubtful; see the notes after them."], "vertical_ionisation_energy_eV": {"ωB97M-V": 10.19, "PBE0-D3(BJ)": 9.85, "r²SCAN-D4": 9.45, "B2GP-PLYP-D3(BJ)": 9.64, "CCSD(T)": 9.89}, "Hartree–Fock_orbitals_[binding_eV,kinetic_eV,electrons]": [[12.4, 42.0, 4, "moved to the ionisation energy"], [13.1, 24.8, 2], [13.6, 26.3, 4], [14.5, 24.0, 2], [15.1, 26.3, 2], [15.7, 39.6, 4], [17.0, 62.7, 4], [19.1, 79.9, 2], [19.4, 70.8, 4], [30.3, 16.2, 6], [42.9, 106.9, 2], [65.5, 60.5, 6], [93.1, 37.6, 2], [716.0, 1013.4, 2]], "BEB_cross_section_Å²": {"12 eV": 0.393, "15 eV": 1.4, "20 eV": 4.3, "30 eV": 8.74, "50 eV": 12.7, "70 eV": 13.7, "100 eV": 13.6, "200 eV": 11.1, "500 eV": 6.7, "1000 eV": 4.11}, "its_peak": {"eV": 80, "Å²": 13.8}, "BEB_rate_coefficient_for_Maxwellian_electrons_m³_per_s": {"kT = 2 eV": {"value": 2.4e-16, "with_the_methods'_highest_and_lowest_ionisation_energies": [2.4e-16, 3.4e-16]}, "kT = 3 eV": {"value": 2.1e-15, "with_the_methods'_highest_and_lowest_ionisation_energies": [2.1e-15, 2.7e-15]}, "kT = 5 eV": {"value": 1.5e-14, "with_the_methods'_highest_and_lowest_ionisation_energies": [1.5e-14, 1.7e-14]}, "kT = 10 eV": {"value": 8.7e-14, "with_the_methods'_highest_and_lowest_ionisation_energies": [8.7e-14, 9.3e-14]}}, "on_G₀W₀'s_levels": {"G₀W₀_levels_[binding_eV,kinetic_eV,electrons,make-up]": [[10.2, 56.1, 4, "54% Cl 3p, 41% Ru 4d"], [12.0, 25.1, 2, "100% Cl 3p"], [12.4, 27.7, 4, "93% Cl 3p"], [13.3, 26.7, 2, "89% Cl 3p"], [13.9, 48.9, 4, "54% Cl 3p, 29% F 2p"], [14.0, 27.9, 2, "83% Cl 3p"], [14.5, 40.4, 4, "51% Cl 3p, 46% Ru 4d"], [16.0, 68.7, 4, "59% F 2p, 32% Ru 4d"], [16.7, 80.1, 2, "71% F 2p, 23% Ru 4d"], [25.6, 16.4, 6, "91% Cl 3s"], [36.2, 108.4, 2, "93% F 2s"], [57.1, 60.5, 6, "99% Ru 4p", "DFT's"], [80.6, 37.6, 2, "98% Ru 4s", "DFT's"], [674.6, 1012.9, 2, "100% F 1s", "DFT's"]], "BEB_cross_section_Å²": {"12 eV": 0.307, "15 eV": 1.89, "20 eV": 5.6, "30 eV": 10.7, "50 eV": 15.0, "70 eV": 16.0, "100 eV": 15.7, "200 eV": 12.8, "500 eV": 7.62, "1000 eV": 4.65}, "its_peak": {"eV": 78, "Å²": 16.0}, "BEB_rate_coefficient_for_Maxwellian_electrons_m³_per_s": {"kT = 2 eV": 2.8e-16, "kT = 3 eV": 2.6e-15, "kT = 5 eV": 1.9e-14, "kT = 10 eV": 1.1e-13}, "agreement": "Its first level, at 10.25 eV, is 1% above ωB97M-V's vertical ionisation energy. Its peak is 16% above that on Hartree–Fock's levels, and its rate at kT = 3 eV is 24% above theirs."}, "in_ωB97M-V": {"dipole_moment_D": 0.15, "mean_polarisability_Å³": 12.9}, "atoms_in_ωB97X-D3(BJ)_Å": "Ru 0.000 0.000 0.000; F -0.471 0.326 1.716; Cl -1.479 -1.095 -1.144; Cl 0.368 1.777 -1.184; Cl 1.809 -1.170 -0.227", "notes_on_the_results": {"doubts": ["The methods disagree on the spin of RuFCl3: the quintet is lower in PBE0-D3(BJ) and r²SCAN-D4, by up to 0.18 eV. The relaxed RuFCl3 is taken as the singlet in every method."]}, "run_times": ["ωB97X-D3(BJ) relaxations of a neutral species, with its vibrations, and its single points in four functionals and with spin–orbit coupling, and its ions at that structure, its Hartree–Fock orbitals and its dipole in small fields, in PySCF (5 atoms): 2,297 s on 4 vCPUs (AMD EPYC).", "ωB97X-D3(BJ) single points of a neutral and its cation, with the neutral's Hartree–Fock orbitals and G0W0 levels, in PySCF (5 atoms): 120 s on 4 vCPUs (Intel Xeon)."]}